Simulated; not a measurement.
{"formula": "Ti3AlO", "space_group": "Pm-3m", "property": "optical response and colour of a metal", "method": {"name": "r²SCAN", "program": "dft", "known_error": "In our tests on 21 metals, its reflectance near 633 nm missed the measured one by 4 percentage points in the median, but by 19 to 28 in copper, TiN and AuAl₂, and in an earlier test by 38 in VN."}, "notes": ["The spectrum is that of independent particles, without local fields or spin–orbit coupling. The free electrons' damping isn't calculated, but taken as 0.1 eV. The transitions between bands are smeared by 0.1 eV, and their lifetimes, which would smooth peaks and dips, are left out.", "A reflectance is a flat surface's at normal incidence, and the colour is that of its mirror reflection in daylight. They and ε are means over polarisations. The film is free-standing and has that mean ε, and the sunlight is AM1.5G. The sphere is far smaller than the wavelength, and a value for a range is a mean over photon energy.", "These are the figures of the magnetic order that is given, and can change much with that order. The plasma energy and colour can be far off if the moments are false.", "The lowest plasmon is taken as the first energy at which ε₁ rises through zero with an ε₂ under 2, or under 5 if that zero is sharp. The strongest peak of energy loss can lie far higher. Over 8 eV ε₁ often grazes zero, so the plasmon can be many eV wide, and another zero could have counted. Its energy hasn't been tested against measurement."], "caution": "The crystal's structure or ground state is in some doubt; see the notes after the results.", "structure": {"cell": {"a": 4.107}, "sites": [["Ti", "3c", 0, 0.5, 0.5], ["Al", "1a", 0, 0, 0], ["O", "1b", 0.5, 0.5, 0.5]], "relaxed_in": "r²SCAN", "starting_structure": "a calculated one from the Open Quantum Materials Database"}, "values": {"unscreened_plasma_energy_of_free_electrons_eV": 3.38, "lowest_plasmon_eV": 8.66, "interband_onset_eV": null, "reflectance_percent": {"450 nm": 54, "550 nm": 58, "633 nm": 51, "650 nm": 51}, "permittivity_at_633_nm": {"ε1": 9.1, "ε2": 22}, "interband_ε2": {"0.5 eV": 51, "0.75 eV": 41, "1 eV": 23, "1.25 eV": 17, "1.5 eV": 21, "2 eV": 23, "3 eV": 13, "5 eV": 7.4}, "colour_CIELAB": {"L*": 80, "a*": -5, "b*": 2, "C*": 5}, "sunlight_absorbed_by_an_opaque_piece_percent": 45, "daylight_through_a_10_nm_film_percent": 17, "absorption_of_a_small_sphere_in_water_um2_per_um3": {"400 to 700 nm": 13, "700 to 1350 nm": 5.4}, "mean_interband_ε2_from_800_to_2500_nm": 29}, "ground_state": {"method": "r²SCAN", "program": "dft", "energy_above_hull_meV_per_atom": 85, "magnetic_order": "ferromagnetic", "kind_of_order_is_decided_in_this_method": false}, "notes_on_the_results": {"notes": ["The mean ε₁ first rises through zero at 1.10 eV, but with an ε₂ of 20 that is too damped to count as a plasmon. The lowest zero that is sharp, or has little loss, is the plasmon at 8.66 eV.", "Up to 8 eV, the mean ε₂ of the transitions between bands has local peaks of 28 at 2.2 eV and 9.4 at 5.8 eV. It is already over 1 at 0.3 eV, the lowest energy that is looked at, so no onset is given. A clear window, in which it stays under 1 just above the plasmon, is looked for only where the plasmon lies under 5 eV.", "Between 0.5 and 5 eV, a small sphere of it in water absorbs with its most prominent peak at 4.36 eV, where its cross-section for each volume is 66 μm² per μm³ and ε is −2.5 + 6.9i. The sphere's plasmon needs ε₁ near −3.5 and a small ε₂.", "The remaining notes are on the crystal's structure and ground state.", "Another structure of this formula, one from OQMD in space group Cmcm, lies 83 meV per atom below the crystal.", "The magnetic order is undecided, since the lowest states are too close to rank with confidence. DFT often gives a metal weak moments that the real one lacks, so this one's may not be real."]}, "run_times": {"this_property": ["r²SCAN single point with independent-particle optics (5 atoms, 1,458 k-points, 63 bands, k·p interpolation between the k-points, spin-polarised): 42 s on 4 vCPUs (AMD EPYC)."]}}